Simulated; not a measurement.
{"formula": "Hf2CN", "space_group": "R-3m", "property": "orbital make-up of the electronic states", "method": {"name": "r²SCAN, with Löwdin's projections of the states", "program": "our DFT code", "known_error": "In our tests on 61 crystals, our DFT code and VASP agreed within 0.05 eV on a centre and 1 point on a share nine times in ten, but another choice of orbitals often changes a share by 10 to 60% of itself, and typically moves a centre by 0.1 eV, or by 0.3 for an early metal's d and 0.7 for a metal's p."}, "notes": ["Our DFT code projects the states on free atoms' orbitals, made orthogonal by Löwdin's method, and our own script averages over energy, so counts and shares are approximate.", "A shell's centre is the mean energy of the middle 80% of its filled states, over all its element's atoms, and its marks are the means around their 10% and 90% points. Its count includes its share of the bonds, so a formally empty shell has one too.", "What a shell has below the lowest energy that is counted, as in the 2s bands of N, O and F, is left out, so its count can be short.", "Energies are from the Fermi level, and states are counted down to −12 eV. A shell may have gaps between its marks, so its centre is a mean and needn't be a level. Weight in a distant band can pull a mark far out, and the centre too.", "Densities of states are of both spins, and are converged to about 5%, except beside narrow peaks and in dips. Those at the Fermi level are averaged over about 0.1 eV, so beside a steep edge they take in its tail.", "The rest of the states lies in shells that aren't named, such as most elements' outer s, or in no orbital, as between the atoms. Most metals' empty p shells aren't projected on, so their neighbours' counts and shares take in part of that weight.", "These states are calculated without spin–orbit coupling, which would split Hf 5d."], "caution": "The crystal's structure or ground state is in some doubt; see the notes after the results.", "values": {"filled_shells": {"Hf 5d": {"electrons_per_atom": 2.5, "centre_eV": -4.47, "lower_mark_eV": -8.7, "upper_mark_eV": -1.4}, "C 2p": {"electrons_per_atom": 3.4, "centre_eV": -3.84, "lower_mark_eV": -5.9, "upper_mark_eV": -2.3}, "N 2p": {"electrons_per_atom": 4.2, "centre_eV": -5.27, "lower_mark_eV": -6.8, "upper_mark_eV": -3.1}}, "states_at_the_fermi_level_per_eV_per_atom": 0.22, "mean_states_per_eV_per_atom_in_ranges_from_the_fermi_level": {"−1.5 to 0 eV": 0.14, "−0.3 to 0 eV": 0.21, "0 to 0.3 eV": 0.22, "0 to 1.5 eV": 0.27}, "shares_at_the_fermi_level_percent": {"Hf 5d": 73, "N 2p": 13, "C 2p": 11, "the rest": 4}, "states_at_the_fermi_level_per_eV_per_atom_of_its_element": {"Hf 5d": 0.32, "C 2p": 0.094, "N 2p": 0.11}}, "structure": {"cell": {"a": 3.242, "c": 15.892}, "sites": [["Hf", "6c", 0, 0, 0.2514], ["C", "3a", 0, 0, 0], ["N", "3b", 0, 0, 0.5]], "relaxed_in": "r²SCAN", "starting_structure": "a calculated one from the Materials Project"}, "ground_state": {"method": "r²SCAN", "program": "our DFT code", "energy_above_hull_meV_per_atom": 9, "magnetic_order": "none"}, "notes_on_the_results": {"notes": ["Within 1.5 eV of the Fermi level the density of states, per eV and atom and averaged over about 0.1 eV, is highest (0.34) at the upper end of that range. Within 1.5 eV of the Fermi level it is lowest (0.091) at the lower end of that range.", "The remaining notes are on the crystal's structure and ground state.", "The crystal lies 9 meV per atom above another structure of this formula, one from our own calculations in space group I4_1/amd."]}, "run_times": {"this_property": ["Our DFT code, r²SCAN single point with density of states (4 atoms, 13×13×13 k-mesh, 24×24×24 k-mesh for the density of states): 14 s on 16 vCPUs (AMD EPYC)."]}}